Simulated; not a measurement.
{"formula": "BaSrAuAs", "space_group": "F-43m", "property": "orbital make-up of the electronic states", "method": {"name": "r²SCAN+rVV10, with Löwdin's projections of the states", "program": "our DFT code", "known_error": "In our tests on 61 crystals, our DFT code and VASP agreed within 0.05 eV on a centre and 1 point on a share nine times in ten, but another choice of orbitals often changes a share by 10 to 60% of itself, and typically moves a centre by 0.1 eV, or by 0.3 for an early metal's d and 0.7 for a metal's p."}, "notes": ["Our DFT code projects the states on free atoms' orbitals, made orthogonal by Löwdin's method, and our own script averages over energy, so counts and shares are approximate.", "A shell's centre is the mean energy of the middle 80% of its filled states, over all its element's atoms, and its marks are the means around their 10% and 90% points. Its count includes its share of the bonds, so a formally empty shell has one too.", "Energies are from the valence-band top, and states are counted down to −12 eV, or −17 for Ba 5p, As 4s and As 4p. A shell may have gaps between its marks, so its centre is a mean and needn't be a level. Weight in a distant band can pull a mark far out, and the centre too.", "The shares of the highest filled and the lowest empty state are means over any states that are degenerate with them. Those within 0.3 eV can differ, since a flatter band nearby can outweigh that state.", "The rest of the states lies in shells that aren't named, such as most elements' outer s, or in no orbital, as between the atoms. Most metals' empty p shells aren't projected on, so their neighbours' counts and shares take in part of that weight.", "The empty d shells of Ba and Sr are projected on for the shares, and not for the counts.", "The d shells of Ba and Sr are wide enough to take in part of the neighbours' states, so their weight in the filled states can be too high.", "These states are calculated without spin–orbit coupling, which would split Au 5d and Ba 5p."], "caution": "The crystal's structure or ground state is in some doubt; see the notes after the results.", "structure": {"cell": {"a": 7.752}, "sites": [["Ba", "4a", 0, 0, 0], ["Sr", "4b", 0.5, 0.5, 0.5], ["Au", "4c", 0.25, 0.25, 0.25], ["As", "4d", 0.75, 0.75, 0.75]], "relaxed_in": "r²SCAN+rVV10", "starting_structure": "a calculated one from the Alexandria database"}, "values": {"filled_shells": {"Ba 5p": {"electrons_per_atom": 6.0, "centre_eV": -13.35, "lower_mark_eV": -13.5, "upper_mark_eV": -12.8}, "Au 5d": {"electrons_per_atom": 9.9, "centre_eV": -3.94, "lower_mark_eV": -4.1, "upper_mark_eV": -3.8}, "As 4s": {"electrons_per_atom": 1.8, "centre_eV": -9.38, "lower_mark_eV": -9.9, "upper_mark_eV": -8.8}, "As 4p": {"electrons_per_atom": 4.8, "centre_eV": -1.24, "lower_mark_eV": -2.9, "upper_mark_eV": -0.6}}, "shares_within_0.3_eV_of_the_valence_band_top_percent": {"As 4p": 59, "Sr 4d": 9, "Ba 5d": 8, "Au 5d": 2, "As 4s": 1, "the rest": 22}, "shares_within_0.3_eV_of_the_conduction_band_bottom_percent": {"Ba 5d": 40, "Sr 4d": 26, "As 4s": 10, "As 4p": 5, "Au 5d": 1, "the rest": 19}, "shares_of_the_highest_filled_state_percent": {"As 4p": 64, "Ba 5d": 6, "Sr 4d": 5, "Au 5d": 2, "the rest": 22}, "shares_of_the_lowest_empty_state_percent": {"Ba 5d": 42, "Sr 4d": 28, "As 4s": 12, "the rest": 18}}, "ground_state": {"method": "r²SCAN+rVV10", "program": "our DFT code", "energy_above_hull_meV_per_atom": 44, "magnetic_order": "none"}, "notes_on_the_results": {"notes": ["The highest energy at which Ba 5p holds most of the states is −13.29 eV, and the next band begins 3.50 eV above that.", "The remaining notes are on the crystal's structure and ground state.", "At its size, the gap in r²SCAN+rVV10 is typically 20 to 40% too narrow, by our tests, and can be under half the real one."]}, "run_times": {"this_property": ["Our DFT code, r²SCAN+rVV10 single point with density of states, 2 runs (4 atoms, 7×7×7 k-mesh, 13×13×13 k-mesh for the density of states): 23 s each on 4 vCPUs (AMD EPYC).", "Of these, the runs added for the analysis of the shells (methods run: r²SCAN+rVV10) used 92 vCPU-seconds.", "Of these, the runs added for the analysis of the band edges (methods run: r²SCAN+rVV10) used 92 vCPU-seconds.", "A calculation may also rest on runs that weren't added for it."]}}